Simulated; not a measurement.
{"reaction": "ZnMe(nPr) → ZnHMe + propene", "what": "β-Hydride elimination from nPr in methyl(propyl)zinc, in the gas", "ligands": {"Me": "methyl", "nPr": "propyl"}, "about": "Each species is calculated as one uncharged molecule in vacuum, in its lowest form found, whatever its form in a real solid, liquid or vapour. Molecules are chosen to fill series, and some have never been made.", "series": ["β-Hydride elimination from X in ZnMeX, in the gas", "β-Hydride elimination from nPr in Zn(nPr)Z, in the gas"], "method": {"program": "The DFT code, in Gaussian basis sets, with all electrons and scalar relativity (X2C).", "structures": "Shapes, conformers and spins were searched with the learned potential OrbMol-v2. The lowest few of each spin were then relaxed in PBE0-D3(BJ), which also gave the harmonic vibrations. That used x2c-TZVPPall on C and H, and the energies' basis on other atoms.", "energies": "Single points on those structures, each with a search for lower electronic states, in x2c-TZVPPall (quadruple zeta from K on) with added diffuse functions, and with no counterpoise correction. Open shells are unrestricted, and so is a singlet where that lowers it. Each species has the spin that is lowest in ωB97M-V, which is the main method. ωB97M(2) is a double hybrid.", "CCSD(T)": "On restricted Hartree–Fock orbitals, in x2c-TZVPPall, plus MP2's change on going to x2c-QZVPPall with added diffuse functions. Hf to Hg instead have cc-pwCVTZ-PP and cc-pwCVQZ-PP, with core potentials. The valence is correlated, with any shells just under it, and the rest is frozen. It isn't extrapolated to a complete basis.", "thermal_terms": "An ideal gas at 1 bar, of rigid rotors with PBE0-D3(BJ)'s unscaled harmonic vibrations. The entropy of modes under about 100 cm⁻¹ is damped by Grimme's formula. Only one conformer counts, so entropies and free energies of floppy molecules are rough. All the methods share these terms, and the spin–orbit shift.", "charges_and_bond_orders": "Intrinsic charges and spin populations come from the DFT code's own form of intrinsic atomic orbitals, and bond orders are Wiberg–Mayer indices in similar orbitals.", "spin_orbit_coupling": "Only degenerate radicals' first-order lowering is counted, from their PBE0 orbitals, or for a free atom from the DFT code's built-in PBE atom."}, "check_against_measurements": "This kind of step is unchecked, as the check had no such case. On 16 measured enthalpies of reductive elimination (of H2, CH4, SiH4 or a halogen, mostly from groups 13 and 14), ωB97M-V is off by a mean of 11 kJ/mol (3.7%), and passes the marks that were set beforehand.", "check_of_the_search": "Of 139 random reactions that were searched again, with 2.5 times the effort and other random starts, 0 of 263 species and 2 of 32 saddles came out over 4 kJ/mol lower. The largest fall in a barrier was 41 kJ/mol (13%). The reaction enthalpies moved by a mean of 0.1 kJ/mol (0.04%). That leaves out 1 whose repeat hadn't ended.", "products_less_reactants": {"enthalpy_at_298_K_kJ_per_mol": {"ωB97M-V": 89.7, "PBE0-D3(BJ)": 102.7, "r²SCAN-D4": 95.3, "ωB97M(2)": 95.7, "CCSD(T)": 99.1}, "agreement": "The 5 values agree on its sign. They span 13 kJ/mol, or 14% of ωB97M-V's.", "its_parts_kJ_per_mol": {"ωB97M-V electronic energy": 106.7, "spin–orbit shift": 0.0, "PBE0-D3(BJ) zero-point energy": -18.2, "heating to 298 K": 1.2}, "PBE0-D3(BJ)_entropy_at_298_K_J_per_mol_K": 138, "ωB97M-V_Gibbs_energy_at_1_bar_kJ_per_mol": {"298 K": 48, "500 K": 18, "700 K": -12}, "D3(BJ)_dispersion's_part_of_PBE0's_value_kJ_per_mol": 8.0}, "barrier": {"path": "One step, in the reactant's spin, in which a hydrogen moves from the ligand's β carbon to the centre, through a four-membered ring. No other mechanism was searched, and one may be faster.", "search": "It's the lowest found in 16 tries with the learned potential OrbMol-v2, refined in PBE0-D3(BJ). It was followed downhill to both sides in PBE0-D3(BJ) too.", "check_against_measurements": "This reaction counts as unchecked, as the check had too few cases like it. A check on 9 measured activation energies (of β-hydride elimination from alkyls of B, Al and Ga, and of the decay of SiH4, Si2H6 and GeH4) missed its marks, as only 5 gave a saddle in PBE0. With ωB97M-V added for such saddles, 9 of the same cases give one, and ωB97M-V is off by a mean of 10 kJ/mol (6.3%), and most on Si2H6, whose saddle lies under its products. Its changes between like molecules are 83% off, and too few are clear for a verdict.", "from_the_separate_reactants_to_the_saddle_without_tunnelling": {"enthalpy_at_298_K_kJ_per_mol": {"ωB97M-V": 183.5, "PBE0-D3(BJ)": 179.3, "r²SCAN-D4": 165.6, "ωB97M(2)": 185.0, "CCSD(T)": 182.4}, "agreement": "The 5 values agree on its sign. They span 19 kJ/mol, or 11% of ωB97M-V's.", "its_parts_kJ_per_mol": {"ωB97M-V electronic energy": 199.0, "spin–orbit shift": 0.0, "PBE0-D3(BJ) zero-point energy": -14.7, "heating to 298 K": -0.8}, "PBE0-D3(BJ)_entropy_at_298_K_J_per_mol_K": -6, "ωB97M-V_Gibbs_energy_at_1_bar_kJ_per_mol": {"298 K": 185, "500 K": 186, "700 K": 186}, "D3(BJ)_dispersion's_part_of_PBE0's_value_kJ_per_mol": -1.0}, "saddle_in_PBE0-D3(BJ)": {"imaginary_wavenumber_cm⁻¹": 750, "breaking": [{"bond": "C–H", "length_Å": 1.672, "order": 0.41}, {"bond": "Zn–C", "length_Å": 2.093, "order": 0.19}], "forming": [{"bond": "Zn–H", "length_Å": 1.664, "order": 0.16}], "moving_hydrogen's_intrinsic_charge_e": -0.4, "centre's_intrinsic_charge_e": 1.33, "atoms_Å": "Zn 0.000 0.000 0.000; C -1.828 0.190 -0.594; H -1.931 0.974 -1.343; H -2.473 0.423 0.255; H -2.171 -0.753 -1.024; C 3.022 -1.018 -0.188; C 2.042 -0.331 0.719; C 1.075 -1.084 1.432; H 3.515 -0.322 -0.865; H 2.537 -1.795 -0.780; H 3.777 -1.505 0.436; H 2.427 0.558 1.208; H 1.446 0.667 -0.483; H 0.777 -0.764 2.422; H 0.980 -2.142 1.216"}}, "rates": {"method": "Transition-state theory for this one path, with no tunnelling or recrossing. It's capped where the step or its reverse would outrun the collisions of hard spheres 5 Å across. It's the forward rate alone, in the high-pressure limit, so a small molecule at a reactor's pressure can be far slower, and a surface far faster. The rates aren't checked against measurements, and an error of 10 kJ/mol changes one 8-fold at 300 °C. The methods share their entropies, whose error can be tenfold too, and isn't in the spread.", "200 °C": {"log10_of_the_rate_per_s": {"ωB97M-V": -7.5, "PBE0-D3(BJ)": -7.0, "r²SCAN-D4": -5.5, "ωB97M(2)": -7.7, "CCSD(T)": -7.4}, "spread_across_methods_in_powers_of_ten": 2.1, "in_ωB97M-V": {"set_by": "the saddle", "ΔH_kJ_per_mol": 184, "log10_of_the_prefactor_of_exp(−ΔH/RT)_per_s": 12.8}}, "300 °C": {"log10_of_the_rate_per_s": {"ωB97M-V": -3.9, "PBE0-D3(BJ)": -3.5, "r²SCAN-D4": -2.2, "ωB97M(2)": -4.0, "CCSD(T)": -3.8}, "spread_across_methods_in_powers_of_ten": 1.8, "in_ωB97M-V": {"set_by": "the saddle", "ΔH_kJ_per_mol": 184, "log10_of_the_prefactor_of_exp(−ΔH/RT)_per_s": 12.9}}, "400 °C": {"log10_of_the_rate_per_s": {"ωB97M-V": -1.3, "PBE0-D3(BJ)": -1.0, "r²SCAN-D4": 0.1, "ωB97M(2)": -1.4, "CCSD(T)": -1.2}, "spread_across_methods_in_powers_of_ten": 1.5, "in_ωB97M-V": {"set_by": "the saddle", "ΔH_kJ_per_mol": 184, "log10_of_the_prefactor_of_exp(−ΔH/RT)_per_s": 13.0}}}, "species": [{"species": "ZnMe(nPr)", "name": "methyl(propyl)zinc", "formula": "C4H10Zn", "spin": "singlet", "starts_relaxed": {"by the learned potential": 32, "by DFT, until clearly higher": 2}, "in_PBE0-D3(BJ)": {"bonds_to_the_centre": [{"ligand": "Me", "count": 1, "distances_Å": {"Zn–C": 1.929}, "bond_order": 0.55, "relaxed_force_constant_N_per_m": 227, "ligand's_intrinsic_charge_e": -0.59}, {"ligand": "nPr", "count": 1, "distances_Å": {"Zn–C": 1.942}, "bond_order": 0.55, "relaxed_force_constant_N_per_m": 216, "ligand's_intrinsic_charge_e": -0.57}], "angles_degrees": {"C–Zn–C": [180]}, "centre's_charge_e": {"intrinsic": 1.16, "Bader": 0.81}, "dipole_moment_D": 0.26, "highest_filled_level_eV": -6.8, "orbital_gap_eV": 6.49, "zero_point_energy_kJ_per_mol": 336.3, "entropy_at_298_K_J_per_mol_K": 379, "strongest_harmonic_infrared_bands_[cm⁻¹,km/mol]": [[598, 41], [702, 40], [3023, 63], [3093, 62], [3117, 63]], "atoms_Å": "Zn 0.000 0.000 0.000; C -1.735 0.664 -0.519; H -1.645 1.493 -1.226; H -2.296 1.027 0.346; H -2.331 -0.117 -0.998; C 2.929 1.547 0.131; C 2.929 0.049 -0.122; C 1.745 -0.669 0.525; H 3.807 2.035 -0.298; H 2.918 1.763 1.203; H 2.044 2.023 -0.304; H 2.932 -0.132 -1.201; H 3.872 -0.370 0.250; H 1.819 -0.582 1.617; H 1.790 -1.742 0.312"}}, {"species": "ZnHMe", "name": "hydrido(methyl)zinc", "formula": "CH4Zn", "spin": "singlet", "starts_relaxed": {"by the learned potential": 24, "by DFT, until clearly higher": 3}, "in_PBE0-D3(BJ)": {"bonds_to_the_centre": [{"ligand": "H", "count": 1, "distances_Å": {"Zn–H": 1.526}, "bond_order": 0.55, "relaxed_force_constant_N_per_m": 220, "ligand's_intrinsic_charge_e": -0.51}, {"ligand": "Me", "count": 1, "distances_Å": {"Zn–C": 1.926}, "bond_order": 0.51, "relaxed_force_constant_N_per_m": 231, "ligand's_intrinsic_charge_e": -0.58}], "angles_degrees": {"C–Zn–H": [180]}, "centre's_charge_e": {"intrinsic": 1.1, "Bader": 0.77}, "dipole_moment_D": 0.49, "highest_filled_level_eV": -7.56, "orbital_gap_eV": 7.21, "zero_point_energy_kJ_per_mol": 108.8, "entropy_at_298_K_J_per_mol_K": 253, "strongest_harmonic_infrared_bands_[cm⁻¹,km/mol]": [[438, 75], [574, 15], [706, 131], [1940, 223], [3123, 22]], "atoms_Å": "Zn 0.000 0.000 0.000; H -0.489 -0.570 1.329; C 0.618 0.719 -1.676; H -0.087 0.501 -2.482; H 1.585 0.294 -1.955; H 0.734 1.804 -1.620"}}, {"species": "propene", "name": "propene", "formula": "C3H6", "smiles": "C=CC", "spin": "singlet"}], "run_times": ["search over shapes, conformers and spins, with the learned potential OrbMol-v2, 3 runs (6 to 15 atoms): 18 to 53 s each on 4 vCPUs (AMD EPYC, Intel Xeon).", "PBE0-D3(BJ) relaxations and vibrations, in the DFT code, 3 runs (6 to 15 atoms): 12 to 179 s each on 4 vCPUs (AMD EPYC).", "single points in four functionals, with PBE0's charges and bond orders, in the DFT code, 4 runs (6 to 15 atoms): 27 to 140 s each on 4 vCPUs (AMD EPYC).", "CCSD(T) in a triple-zeta basis, and MP2 in a quadruple-zeta one, in the DFT code, 2 runs (15 atoms): 110 to 113 s each on 16 vCPUs (AMD EPYC).", "CCSD(T) in a triple-zeta basis, and MP2 in a quadruple-zeta one, in the DFT code, 2 runs (6 to 9 atoms): 7 to 12 s each on 8 vCPUs (AMD EPYC).", "search for the saddle point, with the learned potential OrbMol-v2 (15 atoms): 185 s on 4 vCPUs (AMD EPYC).", "PBE0-D3(BJ) saddle search and vibrations, in the DFT code (15 atoms): 238 s on 4 vCPUs (AMD EPYC)."]}